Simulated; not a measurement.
{"formula": "Pd13Pt2", "space_group": "P-1", "property": "orbital make-up of the electronic states", "method": {"name": "r²SCAN, with Löwdin's projections of the states", "program": "our DFT code", "known_error": "In our tests on 61 crystals, our DFT code and VASP agreed within 0.05 eV on a centre and 1 point on a share nine times in ten, but another choice of orbitals often changes a share by 10 to 60% of itself, and typically moves a centre by 0.1 eV, or by 0.3 for an early metal's d and 0.7 for a metal's p."}, "notes": ["Our DFT code projects the states on free atoms' orbitals, made orthogonal by Löwdin's method, and our own script averages over energy, so counts and shares are approximate.", "A shell's centre is the mean energy of the middle 80% of its filled states, over all its element's atoms, and its marks are the means around their 10% and 90% points. Its count includes its share of the bonds, so a formally empty shell has one too.", "Energies are from the Fermi level, and states are counted down to −12 eV. A shell may have gaps between its marks, so its centre is a mean and needn't be a level. Weight in a distant band can pull a mark far out, and the centre too.", "Densities of states are of both spins, and are converged to about 5%, except beside narrow peaks and in dips. Those at the Fermi level are averaged over about 0.1 eV, so beside a steep edge they take in its tail.", "The rest of the states lies in shells that aren't named, such as most elements' outer s, or in no orbital, as between the atoms. Most metals' empty p shells aren't projected on, so their neighbours' counts and shares take in part of that weight.", "These states are calculated without spin–orbit coupling, which would split Pt 5d.", "The remaining notes are on the crystal's structure and ground state.", "The magnetic orders were compared without spin–orbit coupling, which is strong on Pt, and can change which is lowest.", "r²SCAN can give a metal moments that are too large, or that the real one lacks, and can choose the wrong order."], "structure": {"cell": {"a": 6.192, "b": 6.193, "c": 6.781, "alpha": 68.56, "beta": 68.59, "gamma": 84.3}, "sites": [["Pd", "1a", 0, 0, 0], ["Pd", "2i", 0.0672, 0.7331, 0.4026], ["Pd", "2i", 0.1328, 0.466, 0.8017], ["Pd", "2i", 0.2003, 0.201, 0.1993], ["Pd", "2i", 0.2677, 0.9344, 0.5993], ["Pd", "2i", 0.3338, 0.6678, 0.001], ["Pd", "2i", 0.3998, 0.4006, 0.4017], ["Pt", "2i", 0.4659, 0.1325, 0.8012]], "relaxed_in": "r²SCAN", "starting_structure": "a calculated one from the Alexandria database"}, "values": {"filled_shells": {"Pd 4d": {"electrons_per_atom": 9.2, "centre_eV": -2.64, "lower_mark_eV": -4.8, "upper_mark_eV": -0.6}, "Pt 5d": {"electrons_per_atom": 8.9, "centre_eV": -3.09, "lower_mark_eV": -5.2, "upper_mark_eV": -0.6}}, "states_at_the_fermi_level_per_eV_per_atom": 1.33, "mean_states_per_eV_per_atom_in_ranges_from_the_fermi_level": {"−1.5 to 0 eV": 1.71, "−0.3 to 0 eV": 1.5, "0 to 0.3 eV": 1.17, "0 to 1.5 eV": 0.49}, "shares_at_the_fermi_level_percent": {"Pd 4d": 82, "Pt 5d": 13, "the rest": 5}, "states_at_the_fermi_level_per_eV_per_atom_of_its_element": {"Pd 4d": 1.25, "Pt 5d": 1.25}}, "ground_state": {"method": "r²SCAN", "program": "our DFT code", "energy_above_hull_meV_per_atom": 3, "magnetic_order": "ferromagnetic"}, "notes_on_the_results": {"notes": ["Within 1.5 eV of the Fermi level the density of states, per eV and atom and averaged over about 0.1 eV, is highest (2.05) at −0.45 eV. Within 1.5 eV of the Fermi level it is lowest (0.23) at +1.05 eV."]}, "run_times": {"this_property": ["Our DFT code, r²SCAN single point with density of states (15 atoms, 6×6×6 k-mesh, 1,584-point k-mesh for the density of states, spin-polarised): 7.1 min on 16 vCPUs (Intel Xeon)."]}}